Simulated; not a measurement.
{"formula": "KAgPaSe3", "space_group": "Cmcm", "property": "magnetic ground state among collinear orders", "method": {"name": "r²SCAN+rVV10", "program": "dft", "known_error": "On compounds of Ce, Yb and the actinides in our tests, it told rightly whether a magnet has a net moment or is an antiferromagnet in 29 of 41, and gave moments to 30 of 43 that have no magnetic order. Its competing phases and elements may have used any of our builds. Put on one zero, their energies agreed within 0.13 meV per atom in nine of ten, but about one magnetic run in fifty ended in another state."}, "notes": ["The moments are spins alone, and a site's is that within a sphere whose radius is about 0.4 of its atom's shortest bond.", "The values with spin–orbit coupling rest on a further run, with no atom moved and the spins started along c. All the others leave it out.", "Few compounds of Pa have been made, so a missing competing phase is likelier than usual.", "A partly filled 5f shell has several states in r²SCAN, and a calculation can end in one that is up to 0.1 eV per atom above the lowest, with another gap and another ranking of the magnetic orders.", "The moments on protactinium are the spins alone, without the orbital moment, which opposes the spin and is usually as large or larger. The real moments on protactinium, and their order, may be quite different, or they may vanish.", "The fillings of the 5f orbitals in these states weren't compared, so some of the difference between them may not be a coupling of the spins.", "r²SCAN puts the filled 5f levels of protactinium too high and the empty ones too low, so the real gap may be much wider than r²SCAN's.", "With spin–orbit coupling a gap in r²SCAN+rVV10 is usually too narrow, so it needn't be nearer the real one than the gap without."], "caution": "Some of these results are doubtful; see the notes after them.", "values": {"magnetic_order": "antiferromagnetic", "kind_of_order_is_decided_in_this_method": true, "net_moment_μB_per_formula_unit": 0.0, "site_moments_μB": {"Pa": [1.0, -1.0]}, "with_spin_orbit": {"sizes_of_spin_moments_μB": {"Pa": 0.91}}, "without_it_on_the_same_k_points": {"sizes_of_spin_moments_μB": {"Pa": 1.0}}, "list_of_orders": [{"order": "the ground state's order (spins opposed in all of the Pa–Pa pairs at 4.17 Å, all at 5.43 Å and half at 7.53 Å)", "energy_meV_per_magnetic_atom": -127}, {"order": "spins opposed in all of the Pa–Pa pairs at 4.17 Å, half at 5.43 Å and half at 7.53 Å", "energy_meV_per_magnetic_atom": -126}, {"order": "spins opposed in all of the Pa–Pa pairs at 4.17 Å, none at 5.43 Å and half at 7.53 Å", "energy_meV_per_magnetic_atom": -125}, {"order": "spins opposed in none of the Pa–Pa pairs at 4.17 Å, none at 5.43 Å and all at 7.53 Å", "energy_meV_per_magnetic_atom": -0.2}, {"order": "parallel spins", "energy_meV_per_magnetic_atom": 0}]}, "structure": {"cell": {"a": 4.253, "b": 14.269, "c": 10.902}, "sites": [["K", "4c", 0, 0.2525, 0.25], ["Ag", "4c", 0, 0.5398, 0.25], ["Pa", "4a", 0, 0, 0], ["Se", "4c", 0, 0.9284, 0.25], ["Se", "8f", 0, 0.3669, 0.5455]], "relaxed_in": "r²SCAN+rVV10", "starting_structure": "a calculated one from the Open Quantum Materials Database"}, "ground_state": {"method": "r²SCAN+rVV10", "program": "dft", "energy_above_hull_meV_per_atom": 0}, "notes_on_the_results": {"notes": ["By their coarse meshes of k-points, the list's energies can be several meV off.", "Spins are opposed in all of the Pa–Pa pairs at 4.25 Å and in all at 5.45 Å. The spins form alternating (112) layers, 3.3 Å apart.", "This is the lowest state found from ten collinear starts. The list's distances and energies, per Pa, are from rougher runs with fewer k-points, on the structure relaxed from parallel spins. With the two compared states relaxed and with the full k-points, this state lies 145 meV per Pa below parallel spins. The list leaves out further states, from +2.7 up. In the list, the states at −0.2 and 0 are metals.", "The ground state's band edges weren't searched for again with spin–orbit coupling, so its gap with that may be too wide."]}}